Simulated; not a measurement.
{"material": "amorphous Er₀.₆Si₀.₄O₁.₇ on GaN", "family": "amorphous insulators on GaN and silicon carbide", "design": {"channel": "GaN", "host": "Er", "guest": "Si", "share": 0.4, "nitrogen": 0}, "what": "one cell of amorphous Er₀.₆Si₀.₄O₁.₇", "formula": "Er24O68Si16", "method": "Quenched from the melt with the learned potential PET-MAD, which also gave the vibrations, and relaxed with its cell in r²SCAN (our DFT code). The gap with vibrations is from one snapshot, so its difference from the gap at rest is noisy. A gap is at Γ. It passes over one filled level for every 20 anions, and up to as many empty ones that are spread over fewer than ten atoms. The optical permittivity is from r²SCAN in VASP.", "check_against_measurements": {"summary": "Barriers for holes were compared with 18 photoemission values from three groups, mostly of simple oxides on GaN. A change of insulator within one group's values was 0.63 eV off, against 1.03 eV for predicting no change, but among the metal oxides alone it was hardly better than predicting no change. Barriers for electrons failed the same check (1.6 eV off, no better than no change), and oxynitrides, the interface's own dipole and the other properties are unchecked.", "properties": {"barrier for holes": {"bar": "missed, with an error in a change of 0.63 eV, where 0.5 was allowed and predicting no change gives 1.03", "least_change_taken_as_resolved": "0.65 eV"}}, "failed": {"barrier for electrons": "an error in a change of 1.63 eV, against a bar of 0.50 and 1.60 for predicting no change"}}, "known_limit": "Against 12 measured cases on GaN and SiC, ten of this method's conduction edges were within about 0.8 eV, as often high as low. MgO's was about 3 eV too low, and that of an oxide of Al and Ti 1.5 eV too high. So a change in the barrier for electrons between insulators was no better than predicting none. Where our DFT code holds a lanthanide's 4f shell in the core, it uses pslibrary's PAW files with an added f projector. That projector was set by agreement with VASP, so a repeat in VASP isn't wholly independent.", "caveats": ["The learned potential treated Er as Y. DFT has Er with its 4f shell in the core, so the edges leave out any 4f levels.", "By our own rule, a cell is partly crystallised if its cations' strongest Bragg peak is over half a perfect crystal's. Glassy ones have 0.15 to 0.4 of it, and some lie between.", "The hybrid's gaps of these glasses can miss those of real films by about 2 eV either way. Silica's is 9.9 eV against a measured 8.9 (Afanas'ev and Stesmans, 2000), and MgO's barriers on GaN are 2.3 eV for holes and 0.1 for electrons, against a measured 1.2 and 2.8 (Supardan and colleagues, 2019)."], "quench_ps": 13.8, "partly_crystallised": false, "density_g_cm3": 5.97, "optical_permittivity_zz": 2.972, "gap_ev": {"r2scan": 4.627, "hse06": 5.692, "dielectric_dependent_pbe0": 7.25, "dielectric_dependent_pbe0_with_vibrations": 7.009}, "cations": {"Er": {"anions_around": 6.25, "median_bond_angstrom": 2.266}, "Si": {"anions_around": 4.0, "median_bond_angstrom": 1.622}}, "largest_force_left_ev_angstrom": 0.046, "structure_from_learned_potential": {"lattice_angstrom": [[11.646, 0.0, 0.0], [0.0, 11.646, 0.0], [0.0, 0.0, 11.646]], "sites_fractional": [["O", 0.6955, 0.2642, 0.0591], ["O", 0.8745, 0.6448, 0.45], ["O", 0.987, 0.5169, 0.8956], ["O", 0.0732, 0.0087, 0.7643], ["O", 0.7696, 0.7904, 0.8982], ["O", 0.0646, 0.847, 0.323], ["Si", 0.7703, 0.748, 0.7656], ["Si", 0.2662, 0.7498, 0.053], ["Er", 0.6533, 0.1143, 0.4869], ["O", 0.7834, 0.0315, 0.0786], ["Er", 0.8273, 0.1724, 0.9537], ["O", 0.4003, 0.5844, 0.3661], ["O", 0.268, 0.2335, 0.3798], ["Si", 0.944, 0.3684, 0.5917], ["Si", 0.0874, 0.0034, 0.9029], ["O", 0.3427, 0.529, 0.8563], ["Er", 0.6543, 0.9085, 0.9911], ["Si", 0.3896, 0.4789, 0.7332], ["O", 0.6898, 0.6398, 0.7362], ["O", 0.2849, 0.4015, 0.6813], ["Er", 0.2952, 0.7057, 0.7812], ["Er", 0.0818, 0.1921, 0.3642], ["Er", 0.5064, 0.6395, 0.2112], ["O", 0.2294, 0.3726, 0.1583], ["O", 0.2322, 0.0157, 0.9265], ["O", 0.9677, 0.8449, 0.5275], ["Er", 0.9846, 0.1223, 0.6254], ["O", 0.1656, 0.1504, 0.5839], ["O", 0.3242, 0.6322, 0.105], ["O", 0.0167, 0.1143, 0.9526], ["Er", 0.0143, 0.7057, 0.8801], ["O", 0.7305, 0.0364, 0.8454], ["O", 0.3665, 0.8447, 0.0192], ["O", 0.436, 0.37, 0.4778], ["Si", 0.5692, 0.3638, 0.511], ["O", 0.3619, 0.8881, 0.7994], ["Er", 0.5287, 0.1776, 0.7875], ["O", 0.0315, 0.8925, 0.9649], ["O", 0.6474, 0.6766, 0.0875], ["Er", 0.3489, 0.4268, 0.0143], ["O", 0.8025, 0.0667, 0.6226], ["O", 0.848, 0.5596, 0.0561], ["O", 0.4035, 0.7833, 0.2615], ["Si", 0.9504, 0.4711, 0.0205], ["Er", 0.4813, 0.9257, 0.3354], ["Er", 0.3499, 0.4139, 0.3115], ["Er", 0.4939, 0.655, 0.5043], ["O", 0.1735, 0.8009, 0.1421], ["O", 0.1967, 0.7203, 0.9372], ["O", 0.646, 0.9353, 0.4389], ["Si", 0.0515, 0.9149, 0.4425], ["O", 0.0358, 0.3347, 0.2473], ["Er", 0.1179, 0.4311, 0.7787], ["Si", 0.629, 0.3395, 0.9617], ["O", 0.7009, 0.49, 0.211], ["O", 0.6183, 0.9316, 0.182], ["O", 0.6079, 0.4961, 0.543], ["O", 0.3682, 0.145, 0.7158], ["O", 0.4849, 0.0184, 0.9351], ["O", 0.5993, 0.268, 0.607], ["O", 0.0534, 0.5101, 0.1092], ["O", 0.3458, 0.0371, 0.2708], ["Er", 0.7904, 0.8172, 0.4251], ["Er", 0.7512, 0.5221, 0.407], ["O", 0.2119, 0.8182, 0.6603], ["O", 0.6413, 0.6796, 0.3836], ["O", 0.1931, 0.3419, 0.9328], ["O", 0.1855, 0.7011, 0.4766], ["O", 0.9321, 0.3328, 0.0196], ["Si", 0.7161, 0.998, 0.7087], ["O", 0.4037, 0.5988, 0.6607], ["Er", 0.2352, 0.7025, 0.2938], ["Si", 0.2504, 0.8109, 0.5288], ["O", 0.4704, 0.4525, 0.1706], ["O", 0.1227, 0.6246, 0.7465], ["Si", 0.7339, 0.0074, 0.2126], ["O", 0.4581, 0.119, 0.4451], ["O", 0.8183, 0.4277, 0.5837], ["O", 0.7301, 0.8597, 0.6865], ["O", 0.5917, 0.0434, 0.6694], ["Si", 0.1163, 0.4411, 0.213], ["O", 0.9989, 0.0432, 0.4398], ["O", 0.4445, 0.2452, 0.2535], ["Er", 0.3204, 0.2506, 0.5742], ["O", 0.1723, 0.5204, 0.3089], ["Si", 0.712, 0.5552, 0.085], ["O", 0.386, 0.819, 0.5024], ["O", 0.8362, 0.9245, 0.2658], ["O", 0.9584, 0.269, 0.4943], ["O", 0.4953, 0.3055, 0.9577], ["O", 0.6531, 0.3324, 0.4028], ["Er", 0.2472, 0.0073, 0.6876], ["Er", 0.1026, 0.2429, 0.0649], ["Si", 0.3645, 0.9485, 0.9238], ["Er", 0.6139, 0.3056, 0.2219], ["O", 0.6996, 0.1237, 0.2832], ["Er", 0.0182, 0.659, 0.5784], ["O", 0.0415, 0.4668, 0.5921], ["O", 0.5059, 0.4082, 0.7473], ["O", 0.9678, 0.2976, 0.7142], ["O", 0.6964, 0.2956, 0.8455], ["O", 0.6549, 0.4759, 0.9792], ["Si", 0.3778, 0.1533, 0.3327], ["Er", 0.0195, 0.931, 0.165], ["O", 0.0774, 0.1005, 0.1952], ["Er", 0.6872, 0.4578, 0.7198], ["O", 0.9032, 0.7164, 0.7297], ["O", 0.1885, 0.9317, 0.4857]]}, "structure_after_r2scan": {"lattice_angstrom": [[11.117, 0.227, -0.021], [0.227, 11.47, 0.066], [-0.021, 0.066, 12.115]], "sites_fractional": [["O", 0.6859, 0.2717, 0.0582], ["O", 0.8806, 0.6425, 0.4436], ["O", 0.9804, 0.5257, 0.8871], ["O", 0.0753, 0.0089, 0.773], ["O", 0.7897, 0.7798, 0.9035], ["O", 0.0683, 0.851, 0.319], ["Si", 0.7649, 0.749, 0.7734], ["Si", 0.2457, 0.7274, 0.055], ["Er", 0.6563, 0.1043, 0.4906], ["O", 0.7766, 0.0256, 0.0754], ["Er", 0.8169, 0.173, 0.9565], ["O", 0.3852, 0.5725, 0.3553], ["O", 0.2594, 0.2274, 0.3849], ["Si", 0.9628, 0.3758, 0.5857], ["Si", 0.0839, 0.0063, 0.9061], ["O", 0.3354, 0.5204, 0.8464], ["Er", 0.6534, 0.8781, 0.0178], ["Si", 0.3883, 0.4754, 0.727], ["O", 0.6858, 0.6373, 0.7518], ["O", 0.2843, 0.3953, 0.6779], ["Er", 0.2943, 0.7055, 0.781], ["Er", 0.0721, 0.193, 0.3431], ["Er", 0.4922, 0.624, 0.2104], ["O", 0.226, 0.3586, 0.1587], ["O", 0.2349, 0.0223, 0.9318], ["O", 0.9644, 0.8478, 0.5116], ["Er", 0.9977, 0.1236, 0.6198], ["O", 0.1851, 0.1254, 0.6035], ["O", 0.327, 0.6124, 0.0941], ["O", 0.0096, 0.12, 0.9522], ["Er", 0.0027, 0.7165, 0.8743], ["O", 0.7261, 0.0739, 0.8304], ["O", 0.332, 0.8392, 0.0468], ["O", 0.4333, 0.3738, 0.4797], ["Si", 0.5752, 0.3679, 0.5049], ["O", 0.3679, 0.8714, 0.8329], ["Er", 0.5532, 0.2096, 0.7672], ["O", 0.0326, 0.8941, 0.9685], ["O", 0.6382, 0.6936, 0.0925], ["Er", 0.3395, 0.429, 0.0123], ["O", 0.8132, 0.0554, 0.6212], ["O", 0.8434, 0.5653, 0.0509], ["O", 0.3861, 0.7717, 0.2598], ["Si", 0.9488, 0.475, 0.0075], ["Er", 0.4892, 0.8972, 0.3359], ["Er", 0.3427, 0.3998, 0.3092], ["Er", 0.4723, 0.6366, 0.4934], ["O", 0.1406, 0.7584, 0.1428], ["O", 0.1903, 0.706, 0.9345], ["O", 0.656, 0.9319, 0.4354], ["Si", 0.0524, 0.9213, 0.4335], ["O", 0.015, 0.3386, 0.2354], ["Er", 0.1227, 0.4392, 0.7791], ["Si", 0.6226, 0.3555, 0.9632], ["O", 0.6964, 0.5036, 0.2116], ["O", 0.6213, 0.9235, 0.1938], ["O", 0.6116, 0.5013, 0.5393], ["O", 0.382, 0.1626, 0.7264], ["O", 0.4929, 0.9817, 0.9756], ["O", 0.6216, 0.2746, 0.5984], ["O", 0.0583, 0.5057, 0.0922], ["O", 0.3565, 0.026, 0.2924], ["Er", 0.8006, 0.8138, 0.4034], ["Er", 0.7498, 0.5269, 0.4024], ["O", 0.2499, 0.8418, 0.6576], ["O", 0.6264, 0.6801, 0.3785], ["O", 0.1872, 0.3454, 0.9335], ["O", 0.1967, 0.7077, 0.4895], ["O", 0.9267, 0.3366, 0.0087], ["Si", 0.7162, 0.0081, 0.7105], ["O", 0.3986, 0.5983, 0.658], ["Er", 0.2172, 0.6991, 0.305], ["Si", 0.2645, 0.8245, 0.5281], ["O", 0.4658, 0.4354, 0.1755], ["O", 0.1207, 0.6404, 0.7415], ["Si", 0.7354, 0.0086, 0.2077], ["O", 0.4575, 0.1244, 0.4655], ["O", 0.8286, 0.4353, 0.5741], ["O", 0.7074, 0.8681, 0.7175], ["O", 0.5904, 0.0573, 0.6584], ["Si", 0.1068, 0.438, 0.203], ["O", 0.9953, 0.0532, 0.4348], ["O", 0.4528, 0.2348, 0.2727], ["Er", 0.3221, 0.242, 0.5752], ["O", 0.1584, 0.5168, 0.298], ["Si", 0.7057, 0.5654, 0.0886], ["O", 0.4042, 0.818, 0.4911], ["O", 0.8468, 0.9218, 0.2555], ["O", 0.9873, 0.2766, 0.4926], ["O", 0.4875, 0.317, 0.9421], ["O", 0.6577, 0.3436, 0.3957], ["Er", 0.2703, 0.016, 0.7293], ["Er", 0.0978, 0.2433, 0.0583], ["Si", 0.3629, 0.9321, 0.9521], ["Er", 0.6177, 0.305, 0.2235], ["O", 0.7068, 0.1262, 0.2769], ["Er", 0.0187, 0.6668, 0.5801], ["O", 0.0564, 0.4784, 0.595], ["O", 0.516, 0.4071, 0.7351], ["O", 0.9839, 0.3015, 0.7034], ["O", 0.7061, 0.3242, 0.8539], ["O", 0.6308, 0.4919, 0.9963], ["Si", 0.382, 0.1449, 0.3497], ["Er", 0.0209, 0.9252, 0.1596], ["O", 0.0748, 0.0982, 0.1855], ["Er", 0.6999, 0.4618, 0.7082], ["O", 0.8985, 0.7243, 0.7202], ["O", 0.1923, 0.9348, 0.4715]]}, "run_times": ["r²SCAN and HSE06 on the channel's crystal in our DFT code (4 atoms): 11 s on 16 vCPUs (Intel Xeon).", "melt, quench and vibrations of the glass with PET-MAD, 6 runs (108 atoms): 852 to 1,133 s each on 4 vCPUs (Intel Xeon).", "r²SCAN relaxation of the glass in our DFT code, 6 runs (108 atoms): 168 to 344 s each on 16 vCPUs (AMD EPYC).", "levels of the glass in our DFT code, once with HSE06 and twice with dielectric-dependent PBE0, 6 runs (108 atoms): 267 to 700 s each on 16 vCPUs (AMD EPYC, Intel Xeon).", "melt and quench of the insulator on the channel with PET-MAD, 10 runs (285 atoms): 665 to 1,857 s each on 16 vCPUs (AMD EPYC, Intel Xeon).", "r²SCAN relaxation of the stack in our DFT code, 10 runs (375 atoms): 741 to 1,275 s each on 16 vCPUs (Intel Xeon)."]}